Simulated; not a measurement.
{"formula": "Ti4SnSiC2", "space_group": "P-6m2", "property": "orbital make-up of the electronic states", "method": {"name": "r²SCAN, with Löwdin's projections of the states", "program": "our DFT code", "known_error": "In our tests on 61 crystals, our DFT code and VASP agreed within 0.05 eV on a centre and 1 point on a share nine times in ten, but another choice of orbitals often changes a share by 10 to 60% of itself, and typically moves a centre by 0.1 eV, or by 0.3 for an early metal's d and 0.7 for a metal's p."}, "notes": ["Our DFT code projects the states on free atoms' orbitals, made orthogonal by Löwdin's method, and our own script averages over energy, so counts and shares are approximate.", "A shell's centre is the mean energy of the middle 80% of its filled states, over all its element's atoms, and its marks are the means around their 10% and 90% points. Its count includes its share of the bonds, so a formally empty shell has one too.", "Energies are from the Fermi level, and states are counted down to −17 eV. A shell may have gaps between its marks, so its centre is a mean and needn't be a level. Weight in a distant band can pull a mark far out, and the centre too.", "Densities of states are of both spins, and are converged to about 5%, except beside narrow peaks and in dips. Those at the Fermi level are averaged over about 0.1 eV, so beside a steep edge they take in its tail.", "The rest of the states lies in shells that aren't named, such as most elements' outer s, or in no orbital, as between the atoms. Most metals' empty p shells aren't projected on, so their neighbours' counts and shares take in part of that weight.", "These states are calculated without spin–orbit coupling, which would split Sn 5p."], "values": {"filled_shells": {"Ti 3d": {"electrons_per_atom": 2.9, "centre_eV": -2.64, "lower_mark_eV": null, "upper_mark_eV": -0.5}, "Sn 5s": {"electrons_per_atom": 1.4, "centre_eV": -7.9, "lower_mark_eV": -11.1, "upper_mark_eV": -3.3}, "Sn 5p": {"electrons_per_atom": 2.9, "centre_eV": null, "lower_mark_eV": null, "upper_mark_eV": -1.6}, "Si 3p": {"electrons_per_atom": 2.9, "centre_eV": -3.13, "lower_mark_eV": null, "upper_mark_eV": -1.5}, "C 2p": {"electrons_per_atom": 3.4, "centre_eV": -3.67, "lower_mark_eV": -5.1, "upper_mark_eV": -2.6}}, "states_at_the_fermi_level_per_eV_per_atom": 0.41, "mean_states_per_eV_per_atom_in_ranges_from_the_fermi_level": {"−1.5 to 0 eV": 0.35, "−0.3 to 0 eV": 0.36, "0 to 0.3 eV": 0.44, "0 to 1.5 eV": 0.66}, "shares_at_the_fermi_level_percent": {"Ti 3d": 81, "Si 3p": 6, "Sn 5p": 5, "C 2p": 3, "the rest": 5}, "states_at_the_fermi_level_per_eV_per_atom_of_its_element": {"Ti 3d": 0.67, "Sn 5s": 0.013, "Sn 5p": 0.15, "Si 3p": 0.21, "C 2p": 0.041}}, "structure": {"cell": {"a": 3.108, "c": 13.261}, "sites": [["Ti", "2g", 0, 0, 0.3491], ["Ti", "2h", "1/3", "2/3", 0.1764], ["Sn", "1a", 0, 0, 0], ["Si", "1d", "1/3", "2/3", 0.5], ["C", "2i", "2/3", "1/3", 0.261]], "relaxed_in": "r²SCAN", "starting_structure": "a calculated one from the Open Quantum Materials Database"}, "ground_state": {"method": "r²SCAN", "program": "our DFT code", "energy_above_hull_meV_per_atom": 48, "magnetic_order": "none"}, "notes_on_the_results": {"notes": ["Part of Sn 5p lies far down, among the s bands, which pull its lower mark down to −8.7 eV, and can pull its centre too, which comes out at −3.80 eV, so neither is given as a value.", "Part of Ti 3d lies far down, among the s bands, which pull its lower mark down to −6.9 eV, so that isn't given as a value.", "Part of Si 3p lies far down, among the s bands, which pull its lower mark down to −6.9 eV, so that isn't given as a value.", "Within 1.5 eV of the Fermi level the density of states, per eV and atom and averaged over about 0.1 eV, is highest (0.95) at +1.30 eV. Within 1.5 eV of the Fermi level it is lowest (0.28) at −0.80 eV."]}, "run_times": {"this_property": ["Our DFT code, r²SCAN single point with density of states (8 atoms, 507 k-points, 2,880-point k-mesh for the density of states): 44 s on 4 vCPUs (AMD EPYC)."]}}